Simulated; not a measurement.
{"formula": "MnGaAl3", "space_group": "Imma", "property": "altermagnetism and spin splitting", "method": {"name": "r²SCAN", "program": "dft", "known_error": "Its classing of a given order agreed with a second analysis for all 137 antiferromagnets in our tests, so it is as sure as the calculated order and structure."}, "notes": ["The remaining notes are on the crystal's structure and ground state.", "r²SCAN can give a metal moments that are too large, or that the real one lacks, and can choose the wrong order."], "values": {"is_altermagnet": false, "largest_spin_moment_within_a_sphere_μB": 2.29}, "structure": {"cell": {"a": 4.938, "b": 9.762, "c": 6.536}, "sites": [["Mn", "4e", 0, 0.25, 0.9209], ["Ga", "4a", 0, 0, 0], ["Al", "4c", 0.25, 0.25, 0.25], ["Al", "8h", 0, 0.1181, 0.5946]], "relaxed_in": "r²SCAN", "starting_structure": "a calculated one from the Alexandria database"}, "ground_state": {"method": "r²SCAN", "program": "dft", "energy_above_hull_meV_per_atom": 99, "magnetic_order": "antiferromagnetic"}, "notes_on_the_results": {"notes": ["In the calculated order, spins are parallel out to 4.96 Å, and opposed in all of the Mn–Mn pairs at 4.99 Å and in all at 6.37 Å. The real crystal's pattern can be another.", "It isn't an altermagnet, since a translation takes one spin's atoms to the other's, which makes the two spins' bands the same at every k-point. None of the orders that were searched is one."]}}